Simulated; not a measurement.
{"formula": "SrCo2P4", "space_group": "I4/mmm", "property": "relaxed structure and formation energy", "method": {"name": "r²SCAN", "program": "dft", "known_error": "On magnetic metals in our tests, it missed measured formation enthalpies by 0.08 eV per atom and volumes by 2% on average. Its competing phases and elements may have used any of our builds. Put on one zero, their energies agreed within 0.13 meV per atom in nine of ten, but about one magnetic run in fifty ended in another state."}, "notes": ["A learned potential took the relaxation's first steps, and DFT finished it. No distortion of lower symmetry was looked for, except any that an order of spins or orbitals brings, so the crystal may be unstable against one.", "The hull is built from a list of measured and predicted phases of these elements, in the same method. Most of those were relaxed by a learned potential and then loosely by DFT, which in a few left the potential's cell as it was.", "In our tests the cohesive energies of 22 transition metals missed by 0.4 eV per atom on average, and a compound carries its elements' errors in proportion.", "The states at the Fermi level are averaged over about 0.1 eV.", "r²SCAN puts the magnetic metals Cr, Fe and Co too low in energy beside many of their compounds, so one that has been made can seem unstable, most of all where that element is among its competing phases. In our tests, the formation energies of CoSb, Co₂P, Zr₂Co, HfCo₂, FeGe, FeSi and Cr₃Si lay about 0.1 to 0.2 eV per atom above measured ones, but those of Pt's alloys with Cr or Fe (CrPt₃, FePt, FePt₃ and Fe₃Pt) lay about as far below."], "caution": "Some of these results are doubtful; see the notes after them.", "values": {"formation_energy_eV_per_atom": -0.682, "energy_above_hull_meV_per_atom": 57, "cohesive_energy_eV_per_atom": 4.22, "band_gap_eV": 0.0, "states_at_fermi_level_per_eV_per_atom": 0.44, "unenhanced_sommerfeld_coefficient_mJ_per_K2_per_mol_of_atoms": 1.04, "density_g_per_cm3": 4.74, "volume_Å3_per_atom": 16.48, "magnetic_order": "ferromagnetic", "kind_of_order_is_decided_in_this_method": false, "net_moment_μB_per_formula_unit": 0.72, "dimensions_of_bonding": 3, "is_polar": false, "nearest_neighbours_Å": {"Co–P": 2.16, "Sr–P": 3.11}, "neighbours": {"Sr": "16 P (8 at 3.11 and 8 at 3.70 Å) and 8 Co at 3.55 Å", "Co": "4 P at 2.16 Å and 2 Co at 2.67 Å [CoP₄ tetrahedron, angles 104 to 112°]", "P": "2 Co at 2.16 Å, 2 P at 2.26 Å and 4 Sr (2 at 3.11 and 2 at 3.70 Å)"}, "lowest_mixture_of_other_formulas": [{"formula": "SrCo2P2", "space_group": "I4/mmm", "share_of_atoms": 0.446, "formation_energy_eV_per_atom": -0.845, "structure_is_from": "the Materials Project"}, {"formula": "CoP3", "space_group": "Im-3", "share_of_atoms": 0.429, "formation_energy_eV_per_atom": -0.511, "structure_is_from": "the Materials Project"}, {"formula": "Sr3P4", "space_group": "Fdd2", "share_of_atoms": 0.125, "formation_energy_eV_per_atom": -1.147, "structure_is_from": "the Materials Project"}], "energy_above_that_mixture_meV_per_atom": 57}, "structure": {"cell": {"a": 6.578, "c": 5.333}, "sites": [["Sr", "2a", 0, 0, 0], ["Co", "4d", 0, 0.5, 0.25], ["P", "8j", 0.2575, 0.5, 0]], "relaxed_in": "r²SCAN", "before_relaxation": {"source": "a calculated one from the Alexandria database", "space_group": "I4/mmm", "cell": {"a": 6.623, "c": 5.356}, "sites": [["Sr", "2a", 0, 0, 0], ["Co", "4d", 0, 0.5, 0.25], ["P", "8j", 0.2588, 0.5, 0]]}}, "notes_on_the_results": {"notes": ["Another state ties with parallel spins, which are shown by convention.", "Through its 16 P, Sr shares faces with 10 Sr and 8 Co, edges with 4 Sr, and corners with 8 Co. Through its 4 P, Co shares faces with 4 Sr, edges with 2 Co, and corners with 4 Sr.", "The formation energy is relative to fcc Sr (ferromagnetic in r²SCAN, unlike the real metal; the moments lower that metal by about 8 meV per Sr atom), ferromagnetic fcc Co (lower in r²SCAN than its usual form) and black P (measured enthalpies usually start from red P or else from white P, which lies higher).", "Another structure of this formula, one built by analogy with a form of SrNi₂P₄, in space group Fddd, lies 20 meV per atom above the crystal.", "The magnetic order is undecided, since the lowest states are too close to rank with confidence. DFT often gives a metal weak moments that the real one lacks, so this one's may not be real."]}, "run_times": {"relaxation_and_ground_state": ["The learned potential PET-OMat, first guess at the structure, which DFT may not use (7 atoms): 9 s on 4 vCPUs (AMD EPYC).", "r²SCAN single point, 10 runs: from 6 s (7 atoms, 7×7×7 k-mesh, light settings) to 19 s (7 atoms, 768 k-points, spin-polarised) on 4 vCPUs (AMD EPYC), summing to 1.9 min.", "r²SCAN single point, 6 runs (spin-polarised): from 7 s (14 atoms, 160 k-points, light settings) to 16 s (28 atoms, 96 k-points, light settings) on 16 vCPUs (AMD EPYC), summing to 66 s.", "r²SCAN relaxation, 3 runs (spin-polarised, 5 steps): from 10 s (7 atoms, 7×7×7 k-mesh) to 22 s (14 atoms, 384 k-points) on 16 vCPUs (AMD EPYC), summing to 44 s.", "r²SCAN single point with band energies (7 atoms, 768 k-points, bands at 216 k-points, spin-polarised): 14 s on 16 vCPUs (AMD EPYC).", "Together these used 41 vCPU-minutes."]}}